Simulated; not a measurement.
{"formula": "Li4UO5", "space_group": "I4/m", "property": "point defect", "of": {"defect": "Zn on Li's site"}, "method": {"name": "r²SCAN supercell at one k-point, searched from several starting structures in PBEsol, corrected for its size, and set against HSE06's band edges", "program": "VASP 6.6.1, with our DFT code for the band edges and the permittivity, and pydefect 0.10.1 for the correction"}, "notes": ["Charges from +1 to −1 were calculated, in a supercell of 80 atoms whose images lie 9.5 Å apart. There, at one mean-value k-point, away from Γ, VASP relaxed twelve defect structures with PBEsol, and then, with r²SCAN, the best at each charge that the defect held. A relaxation stops, often at its first step in the second functional, once it is predicted to gain under 4 meV more in the first or 8 meV in the second, and that gain is counted. One that runs out of steps may have up to 50 meV left. The size correction (after Kumagai and Oba) uses a static permittivity of 13 to 22 by axis.", "Each charge's spin was chosen at a k-point that splits degenerate levels, and in PBEsol unless another came close there, so a higher one may be the true one. Only the nearest neighbours are listed, so longer bonds may be left out. HSE06 often makes so wide a gap too narrow, by a few tenths of an eV or, in the widest, by over 2 eV, so levels may lie further from one edge or both than is given, and one just inside the true gap may be missed. The edges' error also passes into the formation energies of charged states, and of those with a shallow or localised carrier.", "The remaining notes are on the crystal's structure and ground state.", "Where empty 5f levels set the gap, that in r²SCAN can be far narrower than a hybrid functional's, and we haven't tested it against measurement.", "With spin–orbit coupling a gap in r²SCAN is usually too narrow, so it needn't be nearer the real one than the gap without."], "caution": "Some of these results are doubtful; see the notes after them.", "values": {"host_band_gap_eV": 4.03, "stable_charges": [1, 0], "further_charges_may_be_stable": true, "transition_levels": [{"charges": "+1/0", "above_valence_band_eV": 2.82, "below_conduction_band_eV": 1.21}], "formation_energy_with_fermi_level_at_valence_band_top_eV": {"+1": -2.22, "0": 0.61}, "formation_energy_with_fermi_level_in_mid_gap_eV": -0.2, "growth_for_these_energies": {"favours_the_defect": "most", "chemical_potentials_from_elements_at_0_K_eV": {"Zn": -0.35, "Li": -1.67}, "in_equilibrium_with": ["solid ZnO from the Materials Project", "solid Li₃UO₄ from the Materials Project"]}, "unpaired_electrons": {"+1": 0, "0": 1}, "capture_of_a_carrier": {"charge_before": 0, "captures": "hole", "zero_phonon_line_eV": 2.82, "relaxation_energy_eV": 0.56, "mean_phonon_energy_meV": 86, "huang_rhys_factor": 6.5, "classical_barrier_to_nonradiative_capture_eV": 2.3, "emission_peak_if_radiative_eV": 2.27, "emission_width_at_300_K_eV": 0.53}}, "structure": {"cell": {"a": 6.689, "c": 4.44}, "sites": [["Li", "8h", 0.1854, 0.4191, 0], ["U", "2a", 0, 0, 0], ["O", "2b", 0, 0, 0.5], ["O", "8h", 0.0868, 0.7112, 0]], "relaxed_in": "r²SCAN", "starting_structure": "a calculated one from the Materials Project"}, "ground_state": {"method": "r²SCAN", "program": "our DFT code", "energy_above_hull_meV_per_atom": 0, "magnetic_order": "none"}, "notes_on_the_results": {"notes": ["Aligned by the mean electrostatic potential, HSE06's valence-band top lies 0.79 eV below r²SCAN's, and its conduction-band bottom 0.89 eV above r²SCAN's, whose gap is 2.36 eV with the supercell's settings. These values leave out spin–orbit coupling, which narrows the ground state's gap by 0.42 eV. Unless it is said below, a deep level stays put while those edges move, so its depth changes by that edge's shift.", "At a charge of +1, it has 6 O at 2.05 to 2.25 Å, where Li had 6 O at 2.02 to 2.33 Å. At a charge of 0, with one unpaired electron and 85% of the atoms' spin on two U, it has 6 O at 2.03 to 2.20 Å, where Li had 6 O at 2.02 to 2.33 Å. At a charge of −1, with two unpaired electrons and 87% of the atoms' spin on four U, it has 6 O at 2.04 to 2.21 Å, where Li had 6 O at 2.02 to 2.33 Å.", "At a charge of 0 the defect can capture a hole from the valence-band top, which frees 2.82 eV. The atoms then move, by 0.7 amu^½ Å in mass-weighted distance, and give 0.56 eV to phonons, so the emission peaks at 2.27 eV. Of that relaxation, 0.33 eV is the correction for the cell's size, mostly for the ions' polarisation beyond it. The motion and its forces are only those within the cell. By the forces that set off that motion, the phonons' mean energy is 86 meV, and so the Huang–Rhys factor is 6.5. That makes the band 0.52 eV wide at half its height in the cold, and 0.53 eV at 300 K. The two states' parabolas cross 2.3 eV up, which is the classical barrier to capture without light. Any error in HSE06's gap passes into these energies. Stiff modes rule the phonons' mean energy, so the Huang–Rhys factor is a lower bound. The hole is taken from its band's edge, though by this method it first traps itself in this crystal, by 0.39 eV, which would lower the zero-phonon line by as much. In our tests in GaN, this method's emission peaks were 0.15 to 0.9 eV too low.", "Much of the conduction-band bottom lies on U, whose 5f levels r²SCAN misplaces, so the defect's levels are less sure than usual.", "At a charge of −1, but for the move of the conduction-band bottom to HSE06's, electrons are bound hardly more deeply than in the perfect crystal, if at all, and may lie on the host. So that charge isn't counted. Whether a charge more negative than 0 is stable isn't known, since that turns on an energy that this method can't give.", "These numbers aren't settled, and are only for information. With the Fermi level at the valence-band top, the formation energy came out at 3.68 eV at a charge of −1. Counted from the valence-band top, the runs put the level (0/−1) at 3.07 eV.", "O₂ is taken as no richer than at 1000 K and 1 bar, and all else is at 0 K. With the Fermi level less than 2.22 eV above the valence-band top its energy is below zero, so it would form until it had pushed the Fermi level back.", "The remaining notes are on the crystal's structure and ground state.", "Learned potentials relaxed some other structures of this formula and put them higher, and DFT didn't calculate them, so one may still be lower."], "on_the_method": {"known_error": "Twenty donors' levels were 0.15 eV from measured ones on average, but the seven deeper than 0.1 eV were 0.4 off and the worst 1.4; formation energies were 0.5 eV off for Schottky and Frenkel pairs, nearly all in halides, and a like calculation of neutral oxygen vacancies was 0.8 eV off."}}, "run_times": {"this_property": ["Our DFT code, r²SCAN single point (10 atoms, 96 k-points): 4 s on 4 vCPUs (AMD EPYC).", "Our DFT code, HSE06 single point with band energies (10 atoms, 5×5×5 k-mesh, bands at 5 k-points): 42 s on 16 vCPUs (AMD EPYC).", "Our DFT code, r²SCAN single point with band energies (10 atoms, 7×7×7 k-mesh, bands at 4 k-points): 9 s on 4 vCPUs (AMD EPYC).", "Our DFT code, r²SCAN DFPT Γ-point phonons, permittivity and Born charges with their ground state (10 atoms, 160 k-points, 640-point k-mesh for the field's response in a reduced basis, 1,024-point k-mesh for the sum of the electric susceptibility): 1.9 min on 16 vCPUs (AMD EPYC).", "pydefect, finite-size charge corrections, 14 runs: 2 to 3 s each on 4 vCPUs (Intel Xeon), summing to 32 s.", "Its runs, timed or not, include those on the perfect crystal, and any on an element, but not those behind its hull of competing phases."]}}